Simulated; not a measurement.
{"film": "RuAl", "face": "RuAl(100)", "precursor": "Ru(EtCp)2", "co_reactants": ["Al(CH3CH(CH2)CH3)3"], "abbreviations": {"CH3CH(CH2)CH3": "isobutyl, C4H9", "EtCpH": "1-ethylcyclopentadiene, C7H10", "EtCp": "ethylcyclopentadienyl, C7H9"}, "about": "A calculated cycle of thermal atomic layer deposition (ALD), in growth on one face of the film itself, so it says nothing of nucleation on another material. Its values are calculated, and use a measurement only where they say so. The precursor and the process may never have been tried, and volatility wasn't calculated. * marks an adsorbed species, (g) a gas and (s) a solid. Formulas show which atoms are joined, and no multiple bonds.", "caveat": "In rev-vdW-DF2's tests of this slab with Cl, CO and an adatom, a finer k-mesh than the energies' moved an energy of adsorption by up to 0.02 eV (0.9%), a wider cell (where the site was the same) by 0.02 eV (0.9%), and more held layers by 0.02 eV (1.2%), where the percentages are of those energies' mean size.", "series": ["Thermal ALD on RuAl(100) with Al(CH3CH(CH2)CH3)3, in which the metal's precursor changes", "Thermal ALD on RuAl(100) from Ru(EtCp)2, in which the co-reactant changes", "Thermal ALD from Ru(EtCp)2 and Al(CH3CH(CH2)CH3)3, in which the film or its face changes"], "conditions": "Ru(EtCp)2 at 10 Pa for 2 s, then Al(CH3CH(CH2)CH3)3 at 100 Pa for 10 s, each followed by 5 s in vacuum.", "method": {"slab": "The slab was cut from the crystal at rev-vdW-DF2's lattice (a = 2.993 Å), and is 8.8 Å thick, with its lowest 57% of atoms held and Al outermost. In rev-vdW-DF2 it had the lowest surface energy of 8 endings of 5 low-index faces that aren't polar, each in its smallest cell, at chemical potentials midway between those of the film's equilibria with its two neighbouring solids.", "dft": "Plane-wave PAW DFT in our DFT code. Each adsorbed fragment and each step was calculated alone on a slab about 11 to 14 Å wide. Learned potentials proposed poses and paths, and rev-vdW-DF2 gave the structures and the adsorbates' harmonic vibrations. r²SCAN+rVV10, optB88-vdW and RPBE are single points on those. optB88-vdW is close kin to rev-vdW-DF2, so their agreement shows little. RPBE has no dispersion, and can leave a molecule unbound on those structures, which acts as a false barrier to its landing, so its kinetics means little for bulky precursors.", "network": "The steps were listed by rule: the loss of each ligand, the scissions of small fragments, chosen transfers of H and of ligands, and the ways to volatile products. A step outside that list may be faster. A metal complex or silane that any of our cycles doses is taken only in the pose in which it lands, even where a step makes it on the face. Some have a form that is lower by 0.2 to about 2 eV, so such a step can be far too slow. A larger ligand breaks down only by the one or two routes that a rough search with the learned potential PET-MAD found easiest, and takes H in one order. That choice matters: for one Ru precursor, adding other cycles' carbon fragments cut the growth 7 to 600 times, and the precursor's own deposition thousands of times. The co-reactant by itself runs on all this cycle's steps, which depend on the precursor's ligands, so its own deposit, and whether growth counts as self-limited, can differ greatly between cycles on one face.", "rates": "Harmonic transition-state theory, on the adsorbates' own modes less a saddle's lowest, with those under 50 cm⁻¹ raised to that, and ideal gases with their full entropy. There's no tunnelling, and equivalent paths count once. Diffusion and a molecule's landing in its adsorbed state are assumed to have no barrier. An atom joins or leaves a solid, with no barrier, as a bare adatom. On a flat face a lone one usually lies well above the solid, so the last ligand may leave more easily at a real step or island. A metal atom can also do so with one of the face's O, as at a kink, and in a further run with one halogen. Either can give etching, which may or may not be real. Where DFT's layers of a compound film's own elements, or of Al or Zn, gather into islands, atoms also pass straight between those and the solids, which can speed etching as well as growth, though a step's values are a lone adatom's. Other atoms first have to leave theirs.", "simulation": "Our own mean-field rate equations, with 15 sites a nm² and nothing fitted to measurements, ran from the clean face for up to 100 cycles. Residues can go on building up for thousands, so even a growth that isn't marked as still changing may later fall, or stop. By-products never return, one with a metal, Si or B but no C or H leaves no faster than its vapour pressure in that functional allows (where it isn't also a reactant, and the calculated solids and 100 Pa of O2 can make it up; RPBE's is often many powers of ten above the others', and can give false etching), and the face keeps its structure. In a cycle, residues stay on top and block the face, and a solid that their chemical potentials favour is only noted. The precursor was also run by itself, on the steps that all its cycles on this face share, and once more with its metal's carbides, nitrides, oxides and phosphides free to grow and one atomic layer of the film within reach. Any carbon of its own can also become graphite, with no barrier, in a third such run, and in no other. In those three its own O, and its N except on a nitride, are crowded as its other fragments are. No other solid has a surface of its own, so the model can miss the growth of an oxide that ends a real window. The cycles ended sooner only where they repeated exactly, or were very slow to integrate. Any others are marked as still changing if their deposit varied by over 5% plus 0.005 atoms a nm² in the last 30, unless they swing. A swing's mean can depend on the time steps. The metal and each calculated compound of the film's two elements can grow, with no barrier to nucleation or to mixing, though a bare metal atom reaches a compound only through its pure solid, and one atomic layer of the earlier film can react in each cycle, or in the whole of a reactant's run by itself. Many windows rest on that depth. Bare foreign adatoms that are under 1e-20 a site name no solid, unless the face also holds islands of them, or bare carbon chains.", "crowding": "A fragment's binding weakens as in DFT's layers of it, or of one with the same two or more atoms other than H, and steeply beyond the densest, which a small cell can make too sharp for a large ligand. Any other, and NH3, is raised by the layer's spreading pressure times its van der Waals footprint, and if it's volatile by at most its binding. Any attraction in DFT's layers is left out, unless single atoms gather into islands. A gas with a calculated vapour pressure counts as volatile above 1e-4 Pa, a sharp switch that can itself start or stop the growth. Only this cycle's own layers lend their curves, so another cycle on this face may crowd the same fragment differently. A molecule that may lie on top of the layer takes almost no room, so one that evaporates slowly can pile up past a layer. A metal complex's saddle is raised as its reactants are, and any other by the mean of its two sides. There are no hydrogen bonds between unlike species, so NH3 and H2O are hindered too much. In 5678 of our rev-vdW-DF2 calculations of a fragment or a saddle in a layer of another, made after this rule was chosen, the mean rise was 0.52 eV, and 0.80 eV by this rule, whose mean error was 0.50 eV (77% of the rises' mean size). 40% of those layers were of O, CO, Cl or F, and 75% on pure metals. A full layer can jam, since a step's products need their whole size in it, which can give a false lack of growth. Growth can be very sensitive to those sizes: making one residue 7% smaller cut one cycle's a hundredfold, and giving fragments that differ only in H their own sizes, in place of one, moved some onsets by over 200 K, in several functionals alike. The model also assumes that H crowds only H, that bare metal atoms crowd only each other, that a co-reactant's own O, N, halogen, Si, B, Al or Zn species crowd only each other (but for O beside a halide or oxide precursor), and that all the rest crowd each other. In DFT's layers those groups do crowd each other. The assumption stands in for a real layer's defects and for reactions on top of it, so the groups' amounts can add up to more than a real face holds. One further run has a single group. Where a layer was calculated in two cells, and its lone fragment binds more strongly in the wider one than in the narrower, that gain is left out, as is any smaller repulsion."}, "checks_against_measurements": ["This model missed our pass mark against published processes (70% of each outcome right, and temperatures within 50 K, better than guessing their median and 75% in order). So did an earlier version, whose cases guided its changes. It ran at its own doses, on flat faces, and is fitted to no case, but wasn't built blind to any. Growth counted, self-limited or not, at any temperature that the paper tried, unless one foreign solid stayed favoured. The figures are rev-vdW-DF2's. Its new cases are too few for a pass. Of 6 processes that grew the metal, it grew it in 3, but all of those are just old cases with one more dose. In 6 that grew an oxide or a nitride, it grew no metal, but nothing else either. For 7 precursors, its temperatures of decomposition were a mean 219 K from the published ones (42% of the absolute temperature; +162 K with its sign), or 120 K (23%; +40 K) if their carbon can become graphite, against 85 K for guessing their median. Many of the published ones are only upper bounds, and one is disputed. On the old cases, which are no test of the changes, it grew the metal in 19 of the 24 that did (RPBE in 4, and rev-vdW-DF2 in 2 if every adsorbate crowds every other), and wrongly in 3 of the 11 that didn't. It was off by 78 K (16%; +58 K) in 18 lowest reported temperatures of growth, against 47 K for guessing, and by 267 K (50%; +255 K) in 8 of decomposition, or 126 K (24%; +37 K) with graphite, against 86 K. Temperatures outside 50 to 650 °C count as those ends, and without graphite 9 of the 15 precursors didn't decompose below 650 °C. Most of the processes that grew the metal burn the ligands of Ru, Rh or Ir, and none confirms the model's growth from a chloride, or of a silicide or an aluminide.", "Against the tabulated enthalpies of 26 whole reactions of 12 precursors (halides, carbonyls and RuO₄), for each molecule of precursor, the mean absolute error was 1.57 eV (47% of the mean size) in rev-vdW-DF2, 1.59 (47%) in r²SCAN+rVV10, 1.94 (57%) in optB88-vdW and 1.76 (52%) in RPBE. Every one was too far uphill in every method, so the methods' spread doesn't show this error. VASP repeated three of them in all but RPBE, and was a further 0.05 to 0.36 eV uphill (2% to 13% of the error). In rev-vdW-DF2, 93 differences between them of over 0.3 eV (5.1 on average) were 15% off, and 95% had the right sign. So rev-vdW-DF2 missed our pass mark (0.5 eV and 15%). For 3 that burn two precursors' ligands, the mean absolute error was 5.53 eV (8.9% of the mean size) in rev-vdW-DF2, 4.46 (7.1%) in r²SCAN+rVV10, 5.67 (9.1%) in optB88-vdW and 4.88 (7.8%) in RPBE. So rev-vdW-DF2 missed our pass mark (the same).", "Against 15 barriers of small molecules on Ru, Rh, Ir and NiAl, derived from measurements (three are those of functionals that match molecular beams, one of them RPBE), the mean absolute error was 0.41 eV (46% of the mean size) in rev-vdW-DF2, 0.50 (55%) in r²SCAN+rVV10, 0.35 (39%) in optB88-vdW and 0.16 (18%) in RPBE. On average rev-vdW-DF2 put the 7 from the gas 0.56 eV (77%) too low, the 5 splittings on the surface 0.29 eV (31%) too low and the 3 recombinations 0.28 eV (22%) too high. In rev-vdW-DF2, 29 differences between them of over 0.2 eV (0.87 on average) were 58% off, and 86% had the right sign. So rev-vdW-DF2 missed our pass mark (0.2 eV and 25%, with differences under 50% off and 85% right in sign). RPBE met it. Trends between faces are barely tested. No measured case had a halogen, a precursor or a large ligand, or was on Mo or a silicide.", "Against 9 binding energies of H, O and small molecules on Ru, Rh and Ir, derived from measurements, the mean absolute error was 0.33 eV (29% of the mean size) in rev-vdW-DF2, 0.49 (43%) in r²SCAN+rVV10, 0.33 (29%) in optB88-vdW and 0.29 (25%) in RPBE. In rev-vdW-DF2, all of them were too strong. RPBE's error is mostly that of NH₃ and two alkanes, which it binds too weakly or not at all. In rev-vdW-DF2, 7 differences between them of over 0.2 eV (0.61 on average) were 25% off, and 100% had the right sign. So rev-vdW-DF2 missed our pass mark (0.2 eV and 25%, with differences under 50% off and 85% right in sign). Trends between faces are barely tested. No measured case had a halogen, a precursor or a large ligand, or was on Mo or a compound."], "this_network": {"fragments": 68, "steps": {"with a saddle": 84, "with no saddle on their lowest proposed path": 2, "with an estimated top": 1, "left out for want of a value": 1}, "layers": 10, "left_out": ["Ru(EtCp)2* → Ru(EtCp)* + (EtCp)*"]}, "how_steps_are_given": "Each functional's list is the reaction energy and the barrier (electronic, in eV), and log10 of the rate constant per second at 200, 300 and 400 °C. All are for the bare face, and count from reactants that lie apart, so crowding changes them. A rate is the constant times each reactant's coverage, and a landing's is for one site at its dose's pressure. The bonds and the prefactor are rev-vdW-DF2's, and the prefactor goes with the electronic barrier at 300 °C. The lists of fastest steps rank only scissions, chosen transfers and desorption, and not additions or most other reverse steps, which may be faster.", "cycle": {"simulation": "rev-vdW-DF2's at 400 °C", "outcome": "the cycles deposit an excess of the co-reactant's metal; the co-reactant by itself, from the clean face, goes on depositing its own metal", "route": "A closed route for one unit of film, which doesn't run at any useful rate. It's pieced together from the commonest steps in any of that simulation's cycles, with a preference for taking up a co-reactant and for ordinary by-products.", "net": {"reaction": "Al(CH3CH(CH2)CH3)3(g) + Ru(EtCp)2(g) → RuAl(s) + 7/4 EtCpH(g) + 3 CH3C(CH2)CH3(g) + 7/8 C2H4(g)", "electronic energy, and free energy at 200, 300 and 400 °C with each gas at 1 bar, in eV": {"rev-vdW-DF2": [1.19, -2.03, -2.65, -3.26], "r²SCAN+rVV10": [1.42, -1.81, -2.42, -3.03], "optB88-vdW": [1.24, -1.99, -2.6, -3.22], "RPBE": [0.15, -3.08, -3.69, -4.31]}, "agreement": "The functionals agree on the sign at 300 °C, where they differ by up to 1.27 eV, or 45% of its mean size.", "by_other_methods": {"about": "Enthalpy at 298 K, partly from measurement. The gases and the solid's free atoms are in each method, in Gaussians, with rev-vdW-DF2's vibrations. The atoms condense by their elements' measured enthalpies of sublimation (CRC Handbook, 2000), and a compound forms from its elements in rev-vdW-DF2. It has no spin–orbit coupling, whose lowering of a heavy atom would put deposition further downhill. No rate or simulation uses it. Against the tabulated enthalpies of 12 reductions of gaseous halides and oxides by H₂, the mean absolute error was 0.46 eV (20% of the mean size) in ωB97M-V, 0.55 (23%) in ωB97M(2) and 0.35 (15%) in CCSD(T). So ωB97M-V missed our pass mark (0.5 eV and 15%). On the 26 reactions by which the slabs' methods were checked, the mean absolute error was 0.72 eV (21% of the mean size) in ωB97M-V, 0.85 (25%) in ωB97M(2) and 0.32 (9.4%) in CCSD(T). On the 3 that burn ligands, the mean absolute error was 1.68 eV (2.7% of the mean size) in ωB97M-V, 1.68 (2.7%) in ωB97M(2) and 0.32 (2.1%) in CCSD(T) (on the 1 that gave a value). No scored case had Rh or Ir.", "enthalpy_at_25_°C_eV": {"CCSD(T)": 1.5, "ωB97M-V": 1.3, "ωB97M(2)": 2.06}}}, "doses": [{"dose": "Ru(EtCp)2", "sum": "Al(s) + Ru(EtCp)2(g) → RuAl(s) + 2 cyclo[CCCHCHCH]* + 7/8 C2H4(g) + 9/8 C2* + 17/2 H*", "steps": [{"step": "Ru(EtCp)2(g) → Ru(EtCp)2*", "rev-vdW-DF2": [-0.75, 0.0, 3.7, 3.6, 3.6], "r²SCAN+rVV10": [-0.79, 0.0, 3.7, 3.6, 3.6], "optB88-vdW": [-0.88, 0.0, 3.7, 3.6, 3.6], "RPBE": [0.29, 0.29, -4.5, -3.7, -3.2]}, {"step": "Ru(EtCp)2* → Ru(cyclo[C(CHCH3)CHCHCHCH])(EtCp)* + H*", "rev-vdW-DF2": [-0.96, 1.18, 1.5, 3.5, 4.8], "r²SCAN+rVV10": [-0.6, 1.23, 1.1, 3.1, 4.5], "optB88-vdW": [-1.05, 1.27, 0.6, 2.7, 4.2], "RPBE": [-0.08, 1.53, -2.2, 0.4, 2.2], "bonds_at_the_saddle": "C–H 1.54 Å", "log10_prefactor": 13.9}, {"step": "Ru(cyclo[C(CHCH3)CHCHCHCH])(EtCp)* → Ru(EtCp)* + cyclo[C(CHCH3)CHCHCHCH]*", "rev-vdW-DF2": [-1.21, 0.12, 11.4, 11.6, 11.7], "r²SCAN+rVV10": [-1.1, 0.21, 10.4, 10.8, 11.1], "optB88-vdW": [-1.26, 0.08, 11.8, 11.9, 12.0], "RPBE": [-1.49, 0.02, 12.4, 12.4, 12.5], "bonds_at_the_saddle": "Ru–C 3.07 Å", "log10_prefactor": 12.6}, {"step": "Ru(EtCp)* → Ru(cyclo[C(CHCH3)CHCHCHCH])* + H*", "rev-vdW-DF2": [0.64, 1.23, 1.4, 3.4, 4.8], "r²SCAN+rVV10": [0.91, 1.41, -0.5, 1.8, 3.5], "optB88-vdW": [0.56, 1.18, 1.9, 3.8, 5.2], "RPBE": [0.78, 1.3, 0.6, 2.8, 4.3], "bonds_at_the_saddle": "C–H 1.89 Å", "log10_prefactor": 14.2}, {"step": "Ru(cyclo[C(CHCH3)CHCHCHCH])* → Ru* + cyclo[C(CHCH3)CHCHCHCH]*", "note": "Its top is the highest of several saddles.", "rev-vdW-DF2": [0.58, 1.15, 1.3, 3.4, 4.8], "r²SCAN+rVV10": [0.78, 1.31, -0.4, 2.0, 3.7], "optB88-vdW": [0.46, 1.05, 2.4, 4.3, 5.6], "RPBE": [0.53, 1.2, 0.8, 2.9, 4.5], "bonds_at_the_saddle": "Ru–C 2.34 Å", "log10_prefactor": 13.5}, {"step": "cyclo[C(CHCH3)CHCHCHCH]* → cyclo[C(CHCH2)CHCHCHCH]* + H*", "times": "2", "rev-vdW-DF2": [0.49, 1.31, 0.6, 2.8, 4.4], "r²SCAN+rVV10": [0.76, 1.45, -0.8, 1.6, 3.4], "optB88-vdW": [0.41, 1.27, 1.0, 3.2, 4.7], "RPBE": [0.48, 1.29, 0.9, 3.0, 4.6], "bonds_at_the_saddle": "C–H 1.92 Å", "log10_prefactor": 14.4}, {"step": "cyclo[C(CHCH2)CHCHCHCH]* → cyclo[C(CHCH)CHCHCHCH]* + H*", "times": "2", "rev-vdW-DF2": [0.7, 1.33, 0.7, 2.9, 4.5], "r²SCAN+rVV10": [0.77, 1.25, 1.6, 3.7, 5.1], "optB88-vdW": [0.63, 1.42, -0.3, 2.1, 3.8], "RPBE": [0.6, 1.48, -0.9, 1.6, 3.4], "bonds_at_the_saddle": "C–H 1.59 Å", "log10_prefactor": 14.6}, {"step": "cyclo[C(CHCH)CHCHCHCH]* → cyclo[C(CHC)CHCHCHCH]* + H*", "times": "2", "rev-vdW-DF2": [0.78, 1.01, 3.5, 5.1, 6.3], "r²SCAN+rVV10": [0.87, 1.06, 3.0, 4.7, 5.9], "optB88-vdW": [0.79, 1.07, 2.8, 4.6, 5.8], "RPBE": [0.91, 1.23, 1.1, 3.1, 4.5], "bonds_at_the_saddle": "C–H 1.82 Å", "log10_prefactor": 14.0}, {"step": "cyclo[C(CHC)CHCHCHCH]* → cyclo[C(CHC)CCHCHCH]* + H*", "times": "2", "rev-vdW-DF2": [0.42, 1.48, -2.3, 0.2, 2.0], "r²SCAN+rVV10": [0.62, 1.52, -2.7, -0.1, 1.8], "optB88-vdW": [0.33, 1.5, -2.5, 0.1, 1.9], "RPBE": [0.41, 1.41, -1.6, 0.9, 2.6], "bonds_at_the_saddle": "C–H 1.25 Å", "log10_prefactor": 13.3}, {"step": "cyclo[C(CHC)CCHCHCH]* → cyclo[CCCHCHCH]* + CHC*", "times": "2", "rev-vdW-DF2": [0.14, 1.32, -0.2, 2.2, 3.9], "r²SCAN+rVV10": [0.14, 1.21, 1.0, 3.2, 4.7], "optB88-vdW": [0.12, 1.36, -0.7, 1.8, 3.5], "RPBE": [0.11, 1.47, -1.8, 0.8, 2.7], "bonds_at_the_saddle": "C–C 2.10 Å", "log10_prefactor": 13.8}, {"step": "CHC* → C2* + H*", "times": "9/8", "rev-vdW-DF2": [0.29, 0.69, 6.6, 7.7, 8.4], "r²SCAN+rVV10": [0.27, 0.68, 6.6, 7.7, 8.5], "optB88-vdW": [0.2, 0.64, 7.1, 8.1, 8.8], "RPBE": [0.33, 0.81, 5.3, 6.6, 7.5], "bonds_at_the_saddle": "C–H 1.88 Å", "log10_prefactor": 13.7}, {"step": "CHC* + H* → CH2C*", "times": "7/8", "rev-vdW-DF2": [-0.17, 0.63, 5.9, 7.1, 7.9], "r²SCAN+rVV10": [-0.38, 0.65, 5.8, 7.0, 7.8], "optB88-vdW": [-0.09, 0.66, 5.7, 6.9, 7.8], "RPBE": [-0.11, 0.71, 5.2, 6.5, 7.4], "bonds_at_the_saddle": "C–H 1.82 Å", "log10_prefactor": 12.7}, {"step": "CH2C* + H* → CH2CH*", "times": "7/8", "rev-vdW-DF2": [-0.71, 0.26, 10.0, 10.5, 10.8], "r²SCAN+rVV10": [-0.78, 0.23, 10.4, 10.8, 11.1], "optB88-vdW": [-0.76, 0.31, 9.6, 10.1, 10.5], "RPBE": [-0.94, 0.33, 9.4, 10.0, 10.4], "bonds_at_the_saddle": "C–H 1.81 Å", "log10_prefactor": 12.8}, {"step": "CH2CH* + H* → C2H4*", "times": "7/8", "rev-vdW-DF2": [-0.57, 0.58, 5.7, 6.6, 7.4], "r²SCAN+rVV10": [-0.63, 0.4, 7.6, 8.2, 8.7], "optB88-vdW": [-0.5, 0.75, 3.9, 5.2, 6.1], "RPBE": [-0.48, 0.84, 2.9, 4.4, 5.4], "bonds_at_the_saddle": "C–H 1.49 Å", "log10_prefactor": 11.8}, {"step": "C2H4* → C2H4(g)", "times": "7/8", "rev-vdW-DF2": [0.94, 0.94, 6.8, 8.5, 9.7], "r²SCAN+rVV10": [0.81, 0.81, 8.2, 9.6, 10.6], "optB88-vdW": [1.02, 1.02, 6.0, 7.8, 9.1], "RPBE": [0.5, 0.5, 11.5, 12.4, 12.9], "log10_prefactor": 16.8}, {"step": "Al(s) → Al*", "reaction_energy_eV": {"rev-vdW-DF2": 0.77, "r²SCAN+rVV10": 1.05, "optB88-vdW": 0.68, "RPBE": 0.73}}, {"step": "Ru* → Ru(s)", "reaction_energy_eV": {"rev-vdW-DF2": -1.54, "r²SCAN+rVV10": -1.83, "optB88-vdW": -1.37, "RPBE": -1.11}}, {"step": "Ru(s) + Al* → RuAl(s)", "reaction_energy_eV": {"rev-vdW-DF2": -2.03, "r²SCAN+rVV10": -2.45, "optB88-vdW": -1.98, "RPBE": -2.0}}]}, {"dose": "Al(CH3CH(CH2)CH3)3", "sum": "Al(CH3CH(CH2)CH3)3(g) + 2 cyclo[CCCHCHCH]* + 9/8 C2* + 17/2 H* → Al(s) + 7/4 EtCpH(g) + 3 CH3C(CH2)CH3(g)", "steps": [{"step": "Al(CH3CH(CH2)CH3)3(g) → Al(CH3CH(CH2)CH3)3*", "rev-vdW-DF2": [-1.69, 0.0, 4.8, 4.7, 4.7], "r²SCAN+rVV10": [-1.83, 0.0, 4.8, 4.7, 4.7], "optB88-vdW": [-1.78, 0.0, 4.8, 4.7, 4.7], "RPBE": [0.21, 0.21, -4.2, -3.7, -3.3]}, {"step": "Al(CH3CH(CH2)CH3)3* → Al(CH3CH(CH2)CH3)2* + CH3CH(CH2)CH3*", "rev-vdW-DF2": [0.1, 0.71, 5.9, 7.3, 8.2], "r²SCAN+rVV10": [0.26, 1.01, 2.8, 4.7, 6.0], "optB88-vdW": [0.06, 0.62, 6.9, 8.1, 8.9], "RPBE": [-0.19, 0.34, 9.9, 10.5, 11.0], "bonds_at_the_saddle": "Al–C 3.27 Å", "log10_prefactor": 13.5}, {"step": "Al(CH3CH(CH2)CH3)2* → Al(CH3CH(CH2)CH3)* + CH3CH(CH2)CH3*", "rev-vdW-DF2": [0.31, 0.6, 6.8, 7.9, 8.7], "r²SCAN+rVV10": [0.58, 0.89, 3.7, 5.4, 6.5], "optB88-vdW": [0.34, 0.56, 7.3, 8.3, 9.0], "RPBE": [0.12, 0.57, 7.2, 8.2, 8.9], "bonds_at_the_saddle": "Al–C 3.29 Å", "log10_prefactor": 13.2}, {"step": "Al(CH3CH(CH2)CH3)* → Al* + CH3CH(CH2)CH3*", "rev-vdW-DF2": [-0.26, 0.13, 11.2, 11.4, 11.6], "r²SCAN+rVV10": [-0.08, 0.36, 8.8, 9.4, 9.8], "optB88-vdW": [-0.33, 0.05, 12.0, 12.1, 12.1], "RPBE": [-0.33, 0.23, 10.1, 10.5, 10.8], "bonds_at_the_saddle": "Al–C 3.20 Å", "log10_prefactor": 12.6}, {"step": "CH3CH(CH2)CH3* → CH3C(CH2)CH3* + H*", "times": "3", "rev-vdW-DF2": [0.45, 0.93, 4.1, 5.7, 6.8], "r²SCAN+rVV10": [0.73, 1.0, 3.4, 5.1, 6.3], "optB88-vdW": [0.37, 0.91, 4.3, 5.8, 6.9], "RPBE": [0.59, 0.98, 3.5, 5.2, 6.4], "bonds_at_the_saddle": "C–H 2.07 Å", "log10_prefactor": 13.8}, {"step": "cyclo[CCCHCHCH]* → cyclo[CCCCHCH]* + H*", "times": "1/4", "rev-vdW-DF2": [1.35, 2.23, -8.5, -4.7, -1.9], "r²SCAN+rVV10": [1.64, 2.29, -9.2, -5.2, -2.4], "optB88-vdW": [1.27, 2.37, -10.1, -5.9, -3.0], "RPBE": [1.34, 2.21, -8.4, -4.6, -1.8], "bonds_at_the_saddle": "C–H 1.59 Å", "log10_prefactor": 14.9}, {"step": "CH3C(CH2)CH3* → CH3C(CH2)CH3(g)", "times": "3", "rev-vdW-DF2": [0.82, 0.82, 8.7, 10.2, 11.2], "r²SCAN+rVV10": [0.66, 0.66, 10.5, 11.6, 12.4], "optB88-vdW": [0.92, 0.92, 7.6, 9.3, 10.5], "RPBE": [0.01, 0.01, 13.0, 13.1, 13.1], "log10_prefactor": 17.4}, {"step": "cyclo[CCCCHCH]* → CCHCHCC*", "times": "1/4", "rev-vdW-DF2": [0.52, 1.53, -2.3, 0.4, 2.4], "r²SCAN+rVV10": [0.55, 1.47, -1.6, 1.0, 2.9], "optB88-vdW": [0.52, 1.62, -3.3, -0.4, 1.7], "RPBE": [0.66, 1.66, -3.7, -0.7, 1.4], "bonds_at_the_saddle": "C–C 2.24 Å", "log10_prefactor": 13.9}, {"step": "CCHCHCC* → CHCHC* + C2*", "times": "1/4", "rev-vdW-DF2": [0.59, 1.06, 2.8, 4.7, 6.1], "r²SCAN+rVV10": [0.52, 1.0, 3.4, 5.2, 6.5], "optB88-vdW": [0.49, 0.99, 3.6, 5.4, 6.6], "RPBE": [0.46, 1.04, 3.0, 4.9, 6.2], "bonds_at_the_saddle": "C–C 2.45 Å", "log10_prefactor": 14.0}, {"step": "CHCHC* → CHC* + CH*", "times": "1/4", "rev-vdW-DF2": [1.02, 1.71, -3.6, -0.6, 1.6], "r²SCAN+rVV10": [1.02, 1.67, -3.2, -0.2, 1.9], "optB88-vdW": [1.08, 1.86, -5.2, -1.9, 0.4], "RPBE": [1.0, 1.83, -4.8, -1.6, 0.7], "bonds_at_the_saddle": "C–C 2.24 Å", "log10_prefactor": 14.5}, {"step": "CH* → C* + H*", "times": "1/8", "rev-vdW-DF2": [0.53, 1.45, -1.7, 0.8, 2.7], "r²SCAN+rVV10": [0.76, 1.45, -1.7, 0.9, 2.7], "optB88-vdW": [0.42, 1.48, -2.0, 0.6, 2.5], "RPBE": [0.43, 1.62, -3.5, -0.6, 1.4], "bonds_at_the_saddle": "C–H 1.67 Å", "log10_prefactor": 13.6}, {"step": "C2* + H* → CHC*", "times": "11/8", "rev-vdW-DF2": [-0.29, 0.4, 8.3, 9.1, 9.6], "r²SCAN+rVV10": [-0.27, 0.42, 8.1, 8.9, 9.4], "optB88-vdW": [-0.2, 0.44, 7.9, 8.7, 9.3], "RPBE": [-0.33, 0.47, 7.5, 8.4, 9.0], "bonds_at_the_saddle": "C–H 1.88 Å", "log10_prefactor": 12.5}, {"step": "CH* + C* → CHC*", "times": "1/8", "rev-vdW-DF2": [-0.9, 0.83, 3.8, 5.3, 6.4], "r²SCAN+rVV10": [-0.99, 0.82, 3.8, 5.4, 6.5], "optB88-vdW": [-0.88, 0.86, 3.4, 5.1, 6.2], "RPBE": [-0.83, 0.97, 2.3, 4.1, 5.4], "bonds_at_the_saddle": "C–C 2.32 Å", "log10_prefactor": 12.6}, {"step": "cyclo[CCCHCHCH]* + CHC* → cyclo[C(CHC)CCHCHCH]*", "times": "7/4", "rev-vdW-DF2": [-0.14, 1.17, 0.4, 2.6, 4.1], "r²SCAN+rVV10": [-0.14, 1.07, 1.5, 3.5, 4.9], "optB88-vdW": [-0.12, 1.24, -0.3, 2.0, 3.6], "RPBE": [-0.11, 1.37, -1.7, 0.9, 2.7], "bonds_at_the_saddle": "C–C 2.10 Å", "log10_prefactor": 12.9}, {"step": "cyclo[C(CHC)CCHCHCH]* + H* → cyclo[C(CHC)CHCHCHCH]*", "times": "7/4", "rev-vdW-DF2": [-0.42, 1.06, 1.2, 3.2, 4.6], "r²SCAN+rVV10": [-0.62, 0.9, 2.8, 4.5, 5.7], "optB88-vdW": [-0.33, 1.17, -0.1, 2.1, 3.7], "RPBE": [-0.41, 1.0, 1.8, 3.7, 5.0], "bonds_at_the_saddle": "C–H 1.25 Å", "log10_prefactor": 12.5}, {"step": "cyclo[C(CHC)CHCHCHCH]* + H* → cyclo[C(CHCH)CHCHCHCH]*", "times": "7/4", "rev-vdW-DF2": [-0.78, 0.22, 10.6, 10.9, 11.2], "r²SCAN+rVV10": [-0.87, 0.19, 10.9, 11.2, 11.4], "optB88-vdW": [-0.79, 0.28, 10.0, 10.4, 10.8], "RPBE": [-0.91, 0.33, 9.4, 10.0, 10.4], "bonds_at_the_saddle": "C–H 1.82 Å", "log10_prefactor": 12.9}, {"step": "cyclo[C(CHCH)CHCHCHCH]* + H* → cyclo[C(CHCH2)CHCHCHCH]*", "times": "7/4", "rev-vdW-DF2": [-0.7, 0.63, 6.4, 7.5, 8.3], "r²SCAN+rVV10": [-0.77, 0.48, 8.1, 8.9, 9.4], "optB88-vdW": [-0.63, 0.79, 4.8, 6.1, 7.1], "RPBE": [-0.6, 0.87, 3.9, 5.4, 6.5], "bonds_at_the_saddle": "C–H 1.59 Å", "log10_prefactor": 13.1}, {"step": "cyclo[C(CHCH2)CHCHCHCH]* + H* → cyclo[C(CHCH3)CHCHCHCH]*", "times": "7/4", "rev-vdW-DF2": [-0.49, 0.82, 4.8, 6.4, 7.5], "r²SCAN+rVV10": [-0.76, 0.69, 6.2, 7.5, 8.5], "optB88-vdW": [-0.41, 0.87, 4.3, 6.0, 7.2], "RPBE": [-0.48, 0.81, 4.9, 6.5, 7.6], "bonds_at_the_saddle": "C–H 1.92 Å", "log10_prefactor": 13.6}, {"step": "cyclo[C(CHCH3)CHCHCHCH]* + H* → (EtCp)*", "times": "7/4", "rev-vdW-DF2": [0.32, 1.32, -0.5, 1.9, 3.6], "r²SCAN+rVV10": [0.14, 1.17, 1.1, 3.2, 4.7], "optB88-vdW": [0.37, 1.45, -1.9, 0.8, 2.6], "RPBE": [0.14, 1.42, -1.5, 1.0, 2.9], "bonds_at_the_saddle": "C–H 1.58 Å", "log10_prefactor": 13.5}, {"step": "(EtCp)* + H* → EtCpH*", "times": "7/4", "rev-vdW-DF2": [0.05, 0.67, 5.1, 6.3, 7.2], "r²SCAN+rVV10": [0.01, 0.69, 5.0, 6.2, 7.1], "optB88-vdW": [0.1, 0.69, 5.0, 6.2, 7.1], "RPBE": [0.2, 0.73, 4.5, 5.8, 6.7], "bonds_at_the_saddle": "C–H 1.69 Å", "log10_prefactor": 12.3}, {"step": "EtCpH* → EtCpH(g)", "times": "7/4", "rev-vdW-DF2": [1.49, 1.49, 3.0, 5.7, 7.6], "r²SCAN+rVV10": [1.37, 1.37, 4.2, 6.7, 8.5], "optB88-vdW": [1.57, 1.57, 2.1, 4.9, 6.9], "RPBE": [0.3, 0.3, 13.0, 13.1, 13.1], "log10_prefactor": 18.8}, {"step": "Al* → Al(s)", "reaction_energy_eV": {"rev-vdW-DF2": -0.77, "r²SCAN+rVV10": -1.05, "optB88-vdW": -0.68, "RPBE": -0.73}}]}]}, "competing_reactions": {"fastest_steps_of_each_reactant_and_ligand": {"Ru(EtCp)2*": [{"step": "Ru(EtCp)2* → Ru(EtCp)2(g)", "rev-vdW-DF2": [0.75, 0.75, 10.1, 11.3, 12.2], "r²SCAN+rVV10": [0.79, 0.79, 9.7, 11.0, 11.8], "optB88-vdW": [0.88, 0.88, 8.7, 10.2, 11.2], "RPBE": [-0.29, 0.0, 13.0, 13.1, 13.1], "log10_prefactor": 17.9}, {"step": "Ru(EtCp)2* → Ru(cyclo[C(CHCH3)CHCHCHCH])(EtCp)* + H*", "values": "as above"}, {"step": "Ru(EtCp)2* + H* → Ru(EtCp)* + EtCpH*", "note": "Its top isn't a converged saddle, but is held where a learned potential's was.", "rev-vdW-DF2": [-1.8, -10.3, -6.3, -3.5], "r²SCAN+rVV10": [-1.56, 2.4, -11.6, -7.4, -4.5], "optB88-vdW": [-1.84, 2.31, -10.6, -6.6, -3.8], "RPBE": [-1.22, 2.72, -15.0, -10.2, -6.9], "log10_prefactor": 13.7}], "Al(CH3CH(CH2)CH3)3*": [{"step": "Al(CH3CH(CH2)CH3)3* → Al(CH3CH(CH2)CH3)2* + CH3CH(CH2)CH3*", "values": "as above"}, {"step": "Al(CH3CH(CH2)CH3)3* → Al(CH3CH(CH2)CH3)3(g)", "rev-vdW-DF2": [1.69, 1.69, 1.8, 4.8, 6.9], "r²SCAN+rVV10": [1.83, 1.83, 0.3, 3.6, 5.9], "optB88-vdW": [1.78, 1.78, 0.9, 4.1, 6.3], "RPBE": [-0.21, 0.0, 13.0, 13.1, 13.1], "log10_prefactor": 19.7}], "(EtCp)*": [{"step": "(EtCp)* → cyclo[C(CHCH3)CHCHCHCH]* + H*", "rev-vdW-DF2": [-0.32, 1.01, 3.4, 4.9, 6.0], "r²SCAN+rVV10": [-0.14, 1.04, 3.0, 4.6, 5.8], "optB88-vdW": [-0.37, 1.08, 2.5, 4.2, 5.4], "RPBE": [-0.14, 1.28, 0.4, 2.5, 4.0], "bonds_at_the_saddle": "C–H 1.58 Å", "log10_prefactor": 13.8}], "CH3CH(CH2)CH3*": [{"step": "CH3CH(CH2)CH3* → CH3C(CH2)CH3* + H*", "values": "as above"}]}, "the_precursor_alone": {"about": "One dose and purge of the precursor on the clean face at 400 °C, in rev-vdW-DF2's simulation.", "gases_given_off_less_taken_up_per_nm2": {"H2(g)": 0.024, "C2H2(g)": 0.007, "Ru(EtCp)2(g)": -0.0055}, "left_on_each_nm2": {}, "one_of_its_routes": "Ru(EtCp)2(g) → Ru(s) + 2 cyclo[CCCHCHCH]* + 2 C2H2(g) + 4 H2(g)", "steps": [{"step": "Ru(EtCp)2(g) → Ru(EtCp)2*", "values": "as above"}, {"step": "Ru(EtCp)2* → Ru(cyclo[C(CHCH3)CHCHCHCH])(EtCp)* + H*", "values": "as above"}, {"step": "Ru(cyclo[C(CHCH3)CHCHCHCH])(EtCp)* → Ru(EtCp)* + cyclo[C(CHCH3)CHCHCHCH]*", "values": "as above"}, {"step": "Ru(EtCp)* → Ru(cyclo[C(CHCH3)CHCHCHCH])* + H*", "values": "as above"}, {"step": "Ru(cyclo[C(CHCH3)CHCHCHCH])* → Ru* + cyclo[C(CHCH3)CHCHCHCH]*", "values": "as above"}, {"step": "cyclo[C(CHCH3)CHCHCHCH]* → cyclo[C(CHCH2)CHCHCHCH]* + H*", "times": "2", "values": "as above"}, {"step": "cyclo[C(CHCH2)CHCHCHCH]* → cyclo[C(CHCH)CHCHCHCH]* + H*", "times": "2", "values": "as above"}, {"step": "cyclo[C(CHCH)CHCHCHCH]* → cyclo[C(CHC)CHCHCHCH]* + H*", "times": "2", "values": "as above"}, {"step": "cyclo[C(CHC)CHCHCHCH]* → cyclo[C(CHC)CCHCHCH]* + H*", "times": "2", "values": "as above"}, {"step": "cyclo[C(CHC)CCHCHCH]* → cyclo[CCCHCHCH]* + CHC*", "times": "2", "values": "as above"}, {"step": "CHC* + H* → C2H2*", "times": "2", "rev-vdW-DF2": [-0.5, 0.52, 7.7, 8.7, 9.4], "r²SCAN+rVV10": [-0.53, 0.35, 9.5, 10.1, 10.6], "optB88-vdW": [-0.55, 0.61, 6.7, 7.8, 8.6], "RPBE": [-0.64, 0.63, 6.5, 7.7, 8.5], "bonds_at_the_saddle": "C–H 1.79 Å", "log10_prefactor": 13.2}, {"step": "C2H2* → C2H2(g)", "times": "2", "rev-vdW-DF2": [1.75, 1.75, -1.6, 1.5, 3.7], "r²SCAN+rVV10": [1.64, 1.64, -0.4, 2.5, 4.6], "optB88-vdW": [1.84, 1.84, -2.5, 0.8, 3.1], "RPBE": [1.39, 1.39, 2.2, 4.7, 6.4], "log10_prefactor": 17.0}, {"step": "2 H* → H2*", "times": "4", "rev-vdW-DF2": [0.34, 1.19, 0.7, 2.8, 4.3], "r²SCAN+rVV10": [0.15, 1.0, 2.8, 4.5, 5.8], "optB88-vdW": [0.44, 1.35, -1.0, 1.4, 3.2], "RPBE": [0.33, 1.31, -0.6, 1.8, 3.5], "bonds_at_the_saddle": "H–H 1.11 Å", "log10_prefactor": 13.3}, {"step": "H2* → H2(g)", "times": "4", "rev-vdW-DF2": [0.05, 0.05, 11.7, 11.7, 11.6], "r²SCAN+rVV10": [0.04, 0.04, 11.8, 11.7, 11.6], "optB88-vdW": [0.06, 0.06, 11.6, 11.6, 11.5], "RPBE": [-0.01, 0.0, 12.3, 12.1, 12.0], "log10_prefactor": 12.1}, {"step": "Ru* → Ru(s)", "values": "as above"}]}, "by_thermodynamics": {"about": "Each reactant's most favourable overall reaction by itself or with the film, whatever its rate, among the calculated solids and this network's gases, by rev-vdW-DF2's free energy at 300 °C.", "Ru(EtCp)2": {"reaction": "Ru(EtCp)2(g) → Ru(s) + 19/2 C(s) + 9/2 CH4(g)", "electronic energy, and free energy at 200, 300 and 400 °C with each gas at 1 bar, in eV": {"rev-vdW-DF2": [-4.77, -7.06, -7.48, -7.89], "r²SCAN+rVV10": [-4.83, -7.13, -7.55, -7.95], "optB88-vdW": [-4.96, -7.26, -7.68, -8.08], "RPBE": [-3.83, -6.12, -6.54, -6.95]}, "agreement": "The functionals agree on the sign at 300 °C, where they differ by up to 1.14 eV, or 16% of its mean size."}, "Al(CH3CH(CH2)CH3)3": {"reaction": "2 RuAl(s) + Al(CH3CH(CH2)CH3)3(g) → Ru2Al3(s) + 21/4 C(s) + 27/4 CH4(g)", "electronic energy, and free energy at 200, 300 and 400 °C with each gas at 1 bar, in eV": {"rev-vdW-DF2": [-3.47, -7.3, -8.0, -8.69], "r²SCAN+rVV10": [-3.66, -7.48, -8.19, -8.87], "optB88-vdW": [-3.37, -7.19, -7.9, -8.58], "RPBE": [-3.77, -7.59, -8.3, -8.98]}, "agreement": "The functionals agree on the sign at 300 °C, where they differ by up to 0.40 eV, or 5% of its mean size."}}, "decomposition_in_the_gas": {"method": "Single points in Gaussian bases in our DFT code, on PBE0-D3(BJ) structures, for the single steps that a search with the learned potential OrbMol-v2 found likeliest. Saddles have transition-state theory's rates, and bonds that break without one a ceiling, from rejoining at every collision. The rates are for 10 Pa of the vapour in 100 Pa of N2, and are forward ones alone, so less is lost where the products rejoin. Surfaces, chains and routes of several steps aren't counted, and can be far faster. Against 5 measured rates of silanes' and aluminium alkyls' eliminations at high pressure, the rates were off by a mean factor of 18.1 in ωB97M-V, 19.8 in PBE0-D3(BJ) and 86.0 in r²SCAN-D4. As free-energy barriers, in ωB97M-V, 8 differences between them of over 0.2 eV (0.68 on average) were 29% off, and 100% had the right sign. So ωB97M-V missed our pass mark (tenfold, with differences under 50% off and 85% right in sign). No transition metal's rate was checked, nor the slowing at low pressure. These rates aren't in the simulation.", "Ru(EtCp)2": {"fastest_at_400_°C": "Ru(EtCp)2 → Ru(cyclo[C(CH2)CHCHCHCH])(EtCp) + CH3", "log10 of a ceiling on the calculated channels' forward rate per second at 200, 300 and 400 °C": {"ωB97M-V": [-18.3, -11.7, -7.0], "PBE0-D3(BJ)": [-16.8, -10.4, -5.9], "r²SCAN-D4": [-13.3, -7.5, -3.5], "ωB97M(2)": [-18.6, -11.9, -7.2], "CCSD(T)": [-17.8, -11.2, -6.6]}}, "Al(CH3CH(CH2)CH3)3": {"fastest_at_400_°C": "Al(CH3CH(CH2)CH3)3 → AlH(CH3CH(CH2)CH3)2 + CH3C(CH2)CH3", "doubts": ["Some of these results are doubtful; see the notes after them."], "log10 of the calculated channels' forward rate per second at 200, 300 and 400 °C": {"ωB97M-V": [1.4, 3.6, 5.1], "PBE0-D3(BJ)": [2.2, 4.3, 5.7], "r²SCAN-D4": [3.6, 5.4, 6.4], "ωB97M(2)": [1.1, 3.3, 4.9], "CCSD(T)": [1.1, 3.3, 4.9]}, "notes_on_the_results": {"doubts": ["This molecule is one of the check's. At 140 °C and high pressure, ωB97M-V's rate for single molecules is 280 times too fast."]}}}}, "simulated_growth": {"about": "Simulated every 25 °C. Growth is the metal's atoms a nm² in the last cycle, and counts from 0.15. It's unlimited, as in chemical vapour deposition, if it's over 30 or if a dose of the precursor by itself still deposits over a quarter as much after 200 to 1,900 s of it, on the shared steps, which lack any traps or routes that this cycle's add. That deposit may then still be changing, by tenfold or more. What one reactant deposits otherwise is named at about that share, and etching is a net loss of the metal. Such rates assume an endless supply of gas. Self-limited growth needn't be saturated, since the cycle may clear the residues that stop a reactant by itself. A window is where growth is self-limited, the metal's share of the deposit is within 9 at.% of the film's, the precursor doesn't go on depositing with its residues, and no foreign solid is named. One is named only if it's favoured at the end of every dose (in unlimited growth, of the precursor's), among the elements and the incomplete set of compounds, nearly all binary, that were calculated. The face also has to hold over one atom a nm² of each of its foreign elements, even if only in whole ligands, so a solid may be favoured within a window too. Of several, the one that gains most for each of its atoms is named, though another may be more stable. All four functionals put every checked deposition from a halide, a carbonyl or RuO4 too far uphill, by about half of its enthalpy's mean size, so a lack of growth, or etching, may be false even where they agree.", "doubt": "Its outcome depends on steps whose tops weren't found. The precursor's carbon has no sink in the model's main runs, so any that stays shuts the face, and limits the growth by assumption. A lack of deposition by the precursor alone, or a window's upper end, is therefore no sign that it's stable. In the other limit, if its carbon can also become graphite with no barrier, which may be too easy, the precursor alone still stops up to 650 °C in rev-vdW-DF2. Other residues, or fragments that don't reach bare C, can still shut the face, so that is no sign of stability either.", "rev-vdW-DF2": {"outcomes": {"50 °C": "no growth of RuAl, with solid AlH3 (which is unstable to its elements at 300 °C, and so stands for an impure film) favoured; the co-reactant by itself, from the clean face, goes on depositing its own metal", "75 to 650 °C": "the cycles deposit an excess of the co-reactant's metal; the co-reactant by itself, from the clean face, goes on depositing its own metal"}, "°C": [100, 150, 200, 250, 300, 350, 400], "Ru in a cycle": [0, 0, 0, 0, 0, 0, 0], "Al in a cycle": [26, 740, 12000, 110000, 710000, 3300000, 6800000], "Ru from the precursor alone, with no sink for its carbon": [0, 0, 0, 0, 0, 0, 0], "Ru from the precursor alone, if its residues can form solids, and its carbon graphite, with no barrier": [0, 0, 0, 0, 0, 0, 0], "atoms from Al(CH3CH(CH2)CH3)3 alone, in one dose after a long exposure of the clean face": [26, 740, 12000, 110000, 710000, 3500000, 6800000], "C left in broken ligands by its first dose": [0, 0, 0.0052, 0.012, 0.024, 0.041, 0.061], "at_50_°C_where_the_cycles_give_no_growth": {"left_on_each_nm2": {"H*": 22, "Al*": 6.1, "CH3CH(CH2)CH3*": 3.7, "Al(CH3CH(CH2)CH3)3*": 1.1}}}, "r²SCAN+rVV10": {"outcomes": {"50 °C": "no growth of RuAl", "75 °C": "no growth of RuAl; the co-reactant by itself, from the clean face, goes on depositing its own metal", "100 to 650 °C": "the cycles deposit an excess of the co-reactant's metal; the co-reactant by itself, from the clean face, goes on depositing its own metal"}, "°C": [100, 150, 200, 250, 300, 350, 400], "Ru in a cycle": [0, 0, 0, 0, 0, 0, 0], "Al in a cycle": [3.7, 95, 2000, 23000, 180000, 680000, 1400000], "Ru from the precursor alone, with no sink for its carbon": [0, 0, 0, 0, 0, 0, 0], "Ru from the precursor alone, if its residues can form solids, and its carbon graphite, with no barrier": [0, 0, 0, 0, 0, 0, 0], "atoms from Al(CH3CH(CH2)CH3)3 alone, in one dose after a long exposure of the clean face": [2.9, 95, 2000, 23000, 180000, 690000, 1400000], "C left in broken ligands by its first dose": [0, 0, 0, 0.0074, 0.023, 0.042, 0.064], "at_75_°C_where_the_cycles_give_no_growth": {"left_on_each_nm2": {"H*": 21, "CH3CH(CH2)CH3*": 3.7, "Al*": 3.6, "Al(CH3CH(CH2)CH3)3*": 1.2}}}, "optB88-vdW": {"outcomes": {"50 °C": "no growth of RuAl, with solid AlH3 (which is unstable to its elements at 300 °C, and so stands for an impure film) favoured", "75 to 100 °C": "the cycles deposit an excess of the co-reactant's metal, with solid AlH3 (which is unstable to its elements at 300 °C, and so stands for an impure film) favoured; the co-reactant by itself, from the clean face, goes on depositing its own metal", "125 to 650 °C": "the cycles deposit an excess of the co-reactant's metal; the co-reactant by itself, from the clean face, goes on depositing its own metal"}, "°C": [100, 150, 200, 250, 300, 350, 400], "Ru in a cycle": [0, 0, 0, 0, 0, 0.0063, 0], "Al in a cycle": [11, 340, 5800, 59000, 410000, 2000000, 7000000], "Ru from the precursor alone, with no sink for its carbon": [0, 0, 0, 0, 0, 0, 0], "Ru from the precursor alone, if its residues can form solids, and its carbon graphite, with no barrier": [0, 0, 0, 0, 0, 0, 0], "atoms from Al(CH3CH(CH2)CH3)3 alone, in one dose after a long exposure of the clean face": [11, 340, 5900, 59000, 410000, 2100000, 7200000], "still_changing_in_the_last_cycle": "50 °C", "C left in broken ligands by its first dose": [0, 0.0071, 0.016, 0.034, 0.063, 0.1, 0.13], "at_50_°C_where_the_cycles_give_no_growth": {"left_on_each_nm2": {"H*": 22, "Al*": 6.5, "CH3CH(CH2)CH3*": 3.7, "Al(CH3CH(CH2)CH3)3*": 1.3}}}, "RPBE": {"outcomes": {"50 to 650 °C": "no growth of RuAl"}, "°C": [100, 150, 200, 250, 300, 350, 400], "Ru in a cycle": [0, 0, 0, 0, 0, 0, 0], "Al in a cycle": [0, 0, 0, 0, 0, 0, 0], "Ru from the precursor alone, with no sink for its carbon": [0, 0, 0, 0, 0, 0, 0], "Ru from the precursor alone, if its residues can form solids, and its carbon graphite, with no barrier": [0, 0, 0, 0, 0, 0, 0], "C left in broken ligands by its first dose": [0, 0, 0, 0, 0, 0, 0], "at_400_°C_where_the_cycles_give_no_growth": {"left_on_each_nm2": {}, "most_limiting_step": "None was confirmed. Making Al(CH3CH(CH2)CH3)3* → Al(CH3CH(CH2)CH3)2* + CH3CH(CH2)CH3* ten times faster both ways raises the growth a few cycles later from 1.3e-05 to 3.1e-05, the most of 7 tried that pile up no residue, but that gain fades. Over the last 20 of 200 more cycles the mean growth is 4.1e-08 with that haste, and 6.6e-07 without. No other step was followed so long."}}, "rev-vdW-DF2, if every adsorbate crowds every other": {"50 to 75 °C": "no growth of RuAl", "100 °C": "no growth of RuAl; the co-reactant by itself, from the clean face, goes on depositing its own metal", "125 to 650 °C": "the cycles deposit an excess of the co-reactant's metal; the co-reactant by itself, from the clean face, goes on depositing its own metal"}}, "one_simulated_cycle": {"about": "Cycle 100 of rev-vdW-DF2's simulation at 400 °C, on each nm². Only the largest amounts are given.", "doses": [{"dose": "Ru(EtCp)2", "gases_given_off_less_taken_up": {"H2(g)": 0.0081}, "left_after_its_purge": {"Al*": 8.5, "cyclo[CCCHCHCH]*": 0.55}, "change_in_solids": {"Al(s)": 0.047}}, {"dose": "Al(CH3CH(CH2)CH3)3", "gases_given_off_less_taken_up": {"CH3C(CH2)CH3(g)": 20000000, "H2(g)": 10000000, "Al(CH3CH(CH2)CH3)3(g)": -6800000, "CH3CH(CH3)CH3(g)": 17000}, "left_after_its_purge": {"Al*": 8.6, "cyclo[CCCHCHCH]*": 0.55}, "change_in_solids": {"Al(s)": 6800000}}], "atoms_still_piling_up_in_each_cycle": {"C": 0.015, "H": 0.0092}}, "simulated_window_up_to_400_°C": {"rev-vdW-DF2": "none", "r²SCAN+rVV10": "none", "optB88-vdW": "none", "RPBE": "none", "agreement": "No functional has one.", "rev-vdW-DF2, if every adsorbate crowds every other": "none", "rev-vdW-DF2, if the steps whose tops weren't found have no barrier": "none"}}